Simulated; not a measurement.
{"formula": "LiBa2EuCu4O8", "space_group": "Amm2", "property": "relaxed structure and formation energy", "method": {"name": "r²SCAN", "program": "dft", "known_error": "On oxides and halides in our tests, it missed measured formation enthalpies by 0.07 eV per atom and volumes by 1% on average. Its competing phases and elements may have used any of our builds. Put on one zero, their energies agreed within 0.13 meV per atom in nine of ten, but about one magnetic run in fifty ended in another state."}, "notes": ["A learned potential took the relaxation's first steps, and DFT finished it. No distortion of lower symmetry was looked for, except any that an order of spins or orbitals brings, so the crystal may be unstable against one.", "The hull is built from a list of measured and predicted phases of these elements, in the same method. Most of those were relaxed by a learned potential and then loosely by DFT, which in a few left the potential's cell as it was.", "In our tests the cohesive energies of 22 transition metals missed by 0.4 eV per atom on average, and a compound carries its elements' errors in proportion.", "The states at the Fermi level are averaged over about 0.1 eV.", "A label such as Ba1 counts that element's sites, in the structure's order.", "r²SCAN can make the volume of a compound of divalent Eu 5% too small. It also binds trivalent Eu too weakly, by about 0.6 eV for each Eu atom beyond its usual error, in our test against measurement. r²SCAN binds monovalent Cu in oxides too weakly against divalent Cu and the metal, by about 0.1 eV for each Cu atom in our test against measurement. So it makes Cu₂O unstable against CuO and Cu, though the real one is stable.", "r²SCAN can give a metal moments that are too large, or that the real one lacks, and can choose the wrong order."], "caution": "Some of these results are doubtful; see the notes after them.", "values": {"formation_energy_eV_per_atom": -1.792, "energy_above_hull_meV_per_atom": 40, "cohesive_energy_eV_per_atom": 4.68, "band_gap_eV": 0.0, "states_at_fermi_level_per_eV_per_atom": 0.31, "unenhanced_sommerfeld_coefficient_mJ_per_K2_per_mol_of_atoms": 0.73, "density_g_per_cm3": 6.3, "volume_Å3_per_atom": 13.45, "magnetic_order": "antiferromagnetic", "kind_of_order_is_decided_in_this_method": true, "net_moment_μB_per_formula_unit": 0.0, "dimensions_of_bonding": 3, "is_polar": true, "nearest_neighbours_Å": {"Cu–O": 1.82, "Li–O": 1.9, "Eu–O": 2.39, "Ba–O": 2.72}, "neighbours": {"Li": "5 O (1 at 1.90, 2 at 2.18 and 2 at 2.21 Å) and 1 Eu at 2.72 Å [distorted LiO₅ square pyramid]", "Ba1": "10 O at 2.76 to 2.98 Å", "Ba2": "6 O (2 at 2.72 and 4 at 2.75 Å) [4 more O at 3.60 Å]", "Eu": "8 O at 2.39 to 2.59 Å, 1 Li at 2.72 Å and 8 Cu (4 at 3.19 and 4 at 3.20 Å) [EuO₈ cube]", "Cu1 and Cu4": "4 O at 1.82 to 1.96 Å [CuO₄ square, angles 86 to 94°]", "Cu2": "4 O (2 at 1.93 and 2 at 1.96 Å), 4 Li at 2.95 Å, 1 Ba at 3.10 Å and 4 Eu at 3.20 Å", "Cu3": "5 O (2 at 1.95, 2 at 1.97 and 1 at 2.26 Å) [CuO₅ square pyramid]", "O1 and O5": "2 Cu at 1.93 to 1.96 Å (176 to 177° apart), 2 Li at 2.18 to 2.21 Å and 2 Eu at 2.58 to 2.59 Å", "O2 and O6": "2 Cu at 1.95 to 1.97 Å (167° apart), 2 Eu at 2.39 to 2.40 Å and 2 Ba at 2.97 to 2.98 Å", "O3 and O8": "3 Cu at 1.88 to 1.96 Å and 2 Ba at 2.72 to 2.92 Å", "O4": "1 Li at 1.90 Å, 1 Cu at 1.90 Å and 4 Ba at 2.75 Å", "O7": "2 Cu at 1.82 and 2.26 Å (180° apart) and 4 Ba at 2.76 Å"}, "shortest_distances_of_other_pairs_Å": {"Cu–Cu": 2.8, "Li–Ba": 3.41, "Ba–Eu": 3.65, "Li–Li": 3.86, "Ba–Ba": 3.86, "Eu–Eu": 3.86}, "lowest_mixture_of_other_formulas": [{"formula": "Ba2EuCu4O8", "space_group": "Cmmm", "share_of_atoms": 0.469, "formation_energy_eV_per_atom": -1.791, "structure_is_from": "the Materials Project"}, {"formula": "Ba2EuCu3O6", "space_group": "P4/mmm", "share_of_atoms": 0.375, "formation_energy_eV_per_atom": -1.997, "structure_is_by_analogy": true}, {"formula": "Li2CuO2", "space_group": "Immm", "share_of_atoms": 0.156, "formation_energy_eV_per_atom": -1.555, "structure_is_from": "the Materials Project"}], "energy_above_that_mixture_meV_per_atom": 40}, "structure": {"cell": {"a": 3.911, "b": 3.864, "c": 28.47}, "sites": [["Li", "2a", 0, 0, 0], ["Ba", "2a", 0, 0, 0.2237], ["Ba", "2b", 0.5, 0, 0.4291], ["Eu", "2a", 0, 0, 0.0954], ["Cu", "2a", 0, 0, 0.8664], ["Cu", "2b", 0.5, 0, 0.5379], ["Cu", "2b", 0.5, 0, 0.6525], ["Cu", "2b", 0.5, 0, 0.7959], ["O", "2a", 0, 0, 0.5353], ["O", "2a", 0, 0, 0.6445], ["O", "2a", 0, 0, 0.8004], ["O", "2a", 0, 0, 0.9333], ["O", "2b", 0.5, 0, 0.0359], ["O", "2b", 0.5, 0, 0.1445], ["O", "2b", 0.5, 0, 0.7319], ["O", "2b", 0.5, 0, 0.8618]], "relaxed_in": "r²SCAN", "before_relaxation": {"source": "a calculated one from the Materials Project", "space_group": "P1", "cell": {"a": 3.902, "b": 3.943, "c": 14.575, "alpha": 90.58, "beta": 97.16, "gamma": 90.02}, "sites": [["Li", "1a", 0, 0, 0], ["Ba", "1a", 0.5726, 0.4992, 0.1424], ["Ba", "1a", 0.7643, 0.0165, 0.5544], ["Eu", "1a", 0.8839, 0.0292, 0.8094], ["Cu", "1a", 0.1288, 0.0049, 0.2676], ["Cu", "1a", 0.1967, 0.5098, 0.4076], ["Cu", "1a", 0.3301, 0.5256, 0.6973], ["Cu", "1a", 0.4471, 0.5244, 0.9255], ["O", "1a", 0.0655, 0.0013, 0.1354], ["O", "1a", 0.1342, 0.5051, 0.2762], ["O", "1a", 0.1913, 0.0093, 0.3982], ["O", "1a", 0.256, 0.5148, 0.5347], ["O", "1a", 0.337, 0.0261, 0.7096], ["O", "1a", 0.4509, 0.0245, 0.9326], ["O", "1a", 0.8358, 0.5259, 0.7099], ["O", "1a", 0.9499, 0.5249, 0.9312]]}}, "notes_on_the_results": {"notes": ["The crystal's relaxation began in space group P1 with 16 atoms in the primitive cell, and ended within 0.03 Å of the higher symmetry of space group Amm2.", "Through its 5 O, Li shares a face with 1 Eu, edges with 4 Cu, and corners with 4 Li (Li–O–Li 125°), 4 Ba, 4 Eu and 1 Cu. Through its 10 O, Ba1 shares faces with 4 Ba, 1 Eu and 4 Cu, edges with 4 Cu, and corners with 4 Ba, 4 Eu and 2 Cu. Through its 6 O, Ba2 shares faces with 2 Ba, edges with 2 Ba and 4 Cu, and corners with 4 Li, 4 Ba (Ba–O–Ba 175°) and 2 Cu. Through its 8 O, Eu shares faces with 1 Li and 1 Ba, edges with 4 Eu and 8 Cu, and corners with 4 Li and 4 Ba. Through its 4 to 5 O, each Cu shares faces with 0 to 4 Ba, edges with 0 to 4 Li, 0 to 4 Ba, 0 to 4 Eu and 0 to 2 Cu, and corners with 0 to 1 Li, 0 to 2 Ba and 2 to 5 Cu (Cu–O–Cu 167 to 180°).", "The formation energy is relative to bcc Li, bcc Ba, distorted bcc Eu (antiferromagnetic in r²SCAN), fcc Cu and O₂ molecules.", "Another structure of this formula, one from the Materials Project in space group Cm, is level with the crystal, and has nearly the same volume.", "Its Eu has a moment of about 6 μB, which marks it as trivalent, or nearly so. The real trivalent ion has no moment in its ground state, since its orbital moment, which is left out here, cancels its spin. r²SCAN also puts its one empty majority-spin 4f level at or just above the Fermi level, which closes any real gap or makes it far too narrow.", "It has no gap, as the valence and conduction bands overlap, by at least 0.35 eV. r²SCAN puts europium's filled 4f states too high, which often closes a gap. In that functional the crystal's electrons nearly fill whole bands, so the real one may well be a semiconductor."]}, "run_times": {"relaxation_and_ground_state": ["The learned potential PET-OMat, first guess at the structure, which DFT may not use (16 atoms): 8 s on 4 vCPUs (Intel Xeon).", "r²SCAN single point, 21 runs (spin-polarised): from 18 s (16 atoms, 98 k-points, light settings) to 4.9 min (32 atoms, 243 k-points) on 16 vCPUs, summing to 18 min.", "r²SCAN relaxation, 3 runs (spin-polarised): from 3.1 min (16 atoms, 196 k-points, 9 steps) to 4.8 min (32 atoms, 100 k-points, 7 steps) on 16 vCPUs (Intel Xeon), summing to 12 min.", "r²SCAN single point with band energies (32 atoms, 243 k-points, bands at 312 k-points, spin-polarised): 7.8 min on 16 vCPUs (Intel Xeon).", "Together these used 10 vCPU-hours."]}}